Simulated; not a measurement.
{"formula": "BiGaSe3", "space_group": "Ama2", "property": "large polarons", "method": {"name": "r²SCAN+rVV10, by Fröhlich's model and Feynman's solution of it, from the band masses, the Born charges and the vibrations at Γ, with the response to a field in r²SCAN", "program": "dft", "known_error": "In our tests on six simple semiconductors and halides, the electrons' coupling lay within 20% of the value that follows from measurements in five (listed by Devreese, arXiv:cond-mat/0004497) and was half of it in CuCl (whose measured phonon we took from memory), and holes, edges of d or f bands and compounds of Pb, Bi or Po weren't tested."}, "notes": ["Spin–orbit coupling is left out. Where an edge is made of the levels of Bi or Se, other than s levels, it can change that carrier's mass severalfold, and the other values change with the mass.", "Masses are in electron masses, at the polar phonons' energy from each band edge, and α is the Fröhlich coupling. The model leaves out short-range forces, which can trap a carrier whatever its α.", "Here k is in the reciprocal vectors of the cell that is given.", "The remaining notes are on the crystal's structure and ground state.", "Without spin–orbit coupling, the gap in r²SCAN+rVV10 of a compound of Pb, Bi or Po can be far wider than the real one, as it is in PbTe and Bi₂Te₃.", "With spin–orbit coupling a gap in r²SCAN+rVV10 is usually too narrow, so it needn't be nearer the real one than the gap without."], "caution": "Some of these results are doubtful; see the notes after them.", "structure": {"cell": {"a": 4.016, "b": 22.262, "c": 6.473}, "sites": [["Bi", "4b", 0.25, 0.162, 0], ["Ga", "4b", 0.25, 0.3841, 0.0516], ["Se", "4b", 0.25, 0.0681, 0.7096], ["Se", "4b", 0.25, 0.2865, 0.2119], ["Se", "4b", 0.25, 0.4114, 0.6987]], "relaxed_in": "r²SCAN+rVV10", "starting_structure": "a calculated one from the Alexandria database"}, "values": {"electron_frohlich_coupling": 0.718, "electron_polaron_binding_meV": 15, "electron_polaron_mass_m_e": 0.26, "hole_frohlich_coupling": 1.52, "hole_polaron_binding_meV": 32, "hole_polaron_mass_m_e": 1.3, "mean_longitudinal_polar_phonon_meV": 21}, "ground_state": {"method": "r²SCAN+rVV10", "program": "dft", "energy_above_hull_meV_per_atom": 35, "magnetic_order": "none"}, "notes_on_the_results": {"notes": ["ε∞ is 8.37 and ε₀ is 16.7, and 1/ε∞ − 1/ε₀, as a mean over directions, is 0.0564. The longitudinal polar modes that screen most lie between 13 and 35 meV.", "Electrons, at the zone-boundary point k = (0, 1, 0): the conductivity mass is 0.23, and α uses ⟨√m⟩² = 0.24. Summed over the polar modes, α is 0.72, and with a mean phonon of 21 meV the length √(ħ/2mω) is 27.9 Å. The polaron is bound by 15.0 meV, and its mass is 0.26. Another valley at a point near k = (0, 1, 0.41), 0.15 eV further from the gap, is left out.", "Holes, at a point near k = (0.17, 0, 0): the conductivity mass is 0.92, and α uses ⟨√m⟩² = 1.1. Summed over the polar modes, α is 1.52, and with a mean phonon of 21 meV the length √(ħ/2mω) is 13.0 Å. The polaron is bound by 32.0 meV, and its mass is 1.3. With the band's anisotropy, the coupling is taken to add to the polaron's mass as α = 1.88 would in a round band. By direction and band, the masses run from about 0.47 to 3.2 or more, so one mass stands for them only roughly. Another valley at the zone-boundary point k = (0, 1, 0), 0.07 eV further from the gap, is left out.", "The lowest vibration at Γ, at 15 cm⁻¹, is too near zero to tell whether the crystal would distort.", "In this method a strain lowers the structure's energy, so it is mechanically unstable, and these values are for it undistorted."]}, "run_times": {"this_property": ["r²SCAN+rVV10 finite-difference Γ-point phonons with their ground state (10 atoms, 60 k-points): 8 s on one H100 GPU.", "r²SCAN DFPT permittivity and Born charges with their ground state (10 atoms, 60 k-points, further k-points of its own for the field's response): 2.3 min on 4 vCPUs (AMD EPYC).", "r²SCAN+rVV10 single point with band energies, 2 runs (10 atoms, 36 k-points): 19 s (bands at 99 k-points) and 40 s (bands at 56 k-points) on 16 vCPUs (Intel Xeon).", "r²SCAN+rVV10 single point with band energies, 6 runs (10 atoms, 36 k-points): from 8 s (bands at 4 k-points) to 23 s (bands at 11 k-points) on 4 vCPUs (Intel Xeon), summing to 87 s.", "Together these used 31 vCPU-minutes and 8 s of an H100."]}}